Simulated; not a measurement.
{"formula": "Y4InC2S", "space_group": "P-6m2", "property": "electric field gradients and quadrupole couplings", "method": {"name": "r²SCAN", "program": "dft", "known_error": "In our tests on 74 crystals, 83 quadrupole couplings of various elements lay typically 10% from the measured ones, and within 25% four times in five, though small ones can be far off."}, "notes": ["The gradients are for atoms at rest. Vzz is the tensor's principal value of largest size. A coupling is the size of eQVzz/h, for the isotope's tabulated quadrupole moment Q (Stone, IAEA, INDC(NDS)-0833, 2021). A site's number counts its element's sites in the structure's order.", "Spin–orbit coupling is left out, which can move the gradients at and beside In. In our tests it moved some heavy elements' by next to nothing, and Bi's in Bi₂Se₃ by over half."], "caution": "Some of these results are doubtful; see the notes after them.", "structure": {"cell": {"a": 3.666, "c": 14.577}, "sites": [["Y", "2g", 0, 0, 0.3703], ["Y", "2h", "1/3", "2/3", 0.1857], ["In", "1a", 0, 0, 0], ["C", "2i", "2/3", "1/3", 0.2773], ["S", "1d", "1/3", "2/3", 0.5]], "relaxed_in": "r²SCAN", "starting_structure": "a calculated one from the Open Quantum Materials Database"}, "values": {"sites": {"Y1": {"Vzz_1e21_V_per_m2": -0.11, "asymmetry": 0.0}, "Y2": {"Vzz_1e21_V_per_m2": 1.88, "asymmetry": 0.0}, "In": {"Vzz_1e21_V_per_m2": -35.2, "asymmetry": 0.0, "Vzz_axis": "along c", "isotope": "115In", "quadrupole_coupling_size_MHz": 657, "highest_NQR_line_MHz": 110}, "C": {"Vzz_1e21_V_per_m2": 0.45, "asymmetry": 0.0}, "S": {"Vzz_1e21_V_per_m2": 1.92, "asymmetry": 0.0, "isotope": "33S", "quadrupole_coupling_size_MHz": 3.22, "highest_NQR_line_MHz": 1.61}}}, "ground_state": {"method": "r²SCAN", "program": "dft", "energy_above_hull_meV_per_atom": 65, "magnetic_order": "none"}, "notes_on_the_results": {"notes": ["At In, a coarser mesh of k-points changes the gradient by 6%.", "By Löwdin's projections, In's p orbital along the axis of Vzz holds 1.12 electrons, and the two across it 0.56 each on average. These counts move charge from anions to cations, so they compare only between sites with like neighbours, and to about 0.03 electron. In our tests such counts followed large changes of a gradient, but not always those of about 10%.", "At Y1, Y2, C and S, a coarser mesh of k-points may change the gradient by up to a quarter, or by 0.04 × 10²¹ V/m² where it is small."]}, "run_times": {"this_property": ["r²SCAN single point with electric field gradients (8 atoms, 2,904 k-points): 14 s on 16 vCPUs (AMD EPYC).", "r²SCAN single point with electric field gradients (8 atoms, 1,445 k-points): 20 s on 4 vCPUs (AMD EPYC).", "r²SCAN single point (8 atoms, 784 k-points): 21 s on 4 vCPUs (AMD EPYC).", "Together these used 6.5 vCPU-minutes."]}}